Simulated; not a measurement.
{"step": "Ru(hfac)(CO)* → Ru(CO)* + hfac*", "abbreviations": {"hfac": "hexafluoroacetylacetonate, C5HO2F6"}, "face": "Ru(0001)", "about": "Part of a network of reactions for the thermal atomic layer deposition of Ru on itself. The slab was cut from the crystal at rev-vdW-DF2's lattice (a = 2.711, c = 4.276 Å), and is 6.4 Å thick, with its lowest 50% of atoms held. In rev-vdW-DF2's tests of this slab with Cl, CO and an adatom, a finer k-mesh than the energies' moved an energy of adsorption by up to 0.01 eV (0.5%), a wider cell (where the site was the same) by 0.01 eV (0.6%), and more held layers by 0.07 eV (3.3%), where the percentages are of those energies' mean size.", "method": "Plane-wave PAW DFT in our DFT code. rev-vdW-DF2 made the structures and vibrations, from starts that learned potentials proposed, and r²SCAN+rVV10, optB88-vdW and RPBE are single points on those structures. optB88-vdW is close kin to rev-vdW-DF2, so their agreement shows little, and RPBE has no dispersion, so it binds large fragments too weakly. A star marks what is adsorbed. Each fragment is alone in its cell on a clean face, where a film that grows is crowded and rough. Energies are electronic, with no zero-point energy unless they say so. The slab is Ru100, with its lowest 50 atoms held, in a cell of 1.59 nm² by 25 Å, with a dipole correction. Its k-mesh is 2×2 shifted for structures and 3×3 shifted for energies, which are extrapolated from a Gaussian smearing of 0.2 eV. Each energy had a search for lower electronic states. rev-vdW-DF2's also tested for a magnet, and the other methods have spin only where it found one. Wavenumbers are with the slab held still, so by the reduced mass the stretch of a bond to one of its atoms is too low, by up to about half where that atom is much the lighter. Reactants and products are each at their lowest found, and apart, from runs that aren't among those timed here. Atoms count as bonded within 1.22 times the sum of their covalent radii plus 0.1 Å, and hollows of different stacking aren't told apart.", "search": "The learned potential PET-MAD began 32 scans, and refined the lowest, which it also tried at 24 other places. Another learned potential climbed from 32 copies of the lowest tops. DFT tried 3 of the lowest paths, and a lower one may exist. Moves between sites and conformers are taken to be faster than the step. One calculator jumped between all these structures, which is the likely cause of any warning on its trajectory's energy.", "known_errors": ["Against 15 barriers of small molecules on Ru, Rh, Ir and NiAl, derived from measurements (three are those of functionals that match molecular beams, one of them RPBE), the mean absolute error was 0.41 eV (46% of the mean size) in rev-vdW-DF2, 0.50 (55%) in r²SCAN+rVV10, 0.35 (39%) in optB88-vdW and 0.16 (18%) in RPBE. On average rev-vdW-DF2 put the 7 from the gas 0.56 eV (77%) too low, the 5 splittings on the surface 0.29 eV (31%) too low and the 3 recombinations 0.28 eV (22%) too high. In rev-vdW-DF2, 29 differences between them of over 0.2 eV (0.87 on average) were 58% off, and 86% had the right sign. So rev-vdW-DF2 missed our pass mark (0.2 eV and 25%, with differences under 50% off and 85% right in sign). RPBE met it. Trends between faces are barely tested. No measured case had a halogen, a precursor or a large ligand, or was on Mo or a silicide.", "In all 26 whole reactions that were checked against tabulated enthalpies (of metal halides, carbonyls and RuO₄), all four methods put the way from the gaseous precursor to the film too far uphill, by a mean 1.6 to 1.9 eV a molecule (47% to 57% of the mean size). Their spread doesn't show this error, and how it's shared among the steps is unknown.", "A random 162 steps were searched again on PET-MAD alone, about three times as hard and from another seed. In rev-vdW-DF2 its top was over 0.1 eV lower (about 14% of a typical barrier) in 24, and that much higher in 11. Only 10 of the lower ones were converged saddles that lead to the products, and those were at most 0.5 eV lower.", "As a test of the program alone, VASP made r²SCAN+rVV10 single points on the same structures for 1099 steps of smaller fragments without spin. Its barriers differed from our DFT code's by a mean 0.004 eV (0.6% of their mean size), and by at most 0.03."], "outcome": "The top is a saddle that was converged on DFT's forces, with a negative curvature along its mode. DFT relaxations from its two sides gave the structures before and after it. Those could stop at 0.05 eV/Å, so either may be a shelf and no true minimum.", "reaction_energy_eV": {"rev-vdW-DF2": 0.11, "r²SCAN+rVV10": 0.07, "optB88-vdW": 0.16, "RPBE": 0.14, "range": "0.09 eV, 75% of their mean size (0.09 eV without RPBE)", "signs": "agree"}, "in_rev-vdW-DF2": {"apart": {"Ru(hfac)(CO)*": "Ru to 3 Ru; C to 1 Ru (×4); O to 2 Ru", "Ru(CO)*": "Ru to 3 Ru; C to 1 Ru", "hfac*": "O to 2 Ru (×2); C to 1 Ru (×2); C to 2 Ru"}, "along_the_path": {"before": {"eV_against_the_top_on_the_structures_mesh": -0.32, "parting_Ru1–O4_Å": 2.09, "bonded": "Ru to 3 Ru; C to 1 Ru (×4); O to 1 Ru (×2)"}, "top": {"eV_against_the_top_on_the_structures_mesh": 0.0, "parting_Ru1–O4_Å": 2.64, "bonded": "Ru to 4 Ru; O to 1 Ru (×2); C to 1 Ru (×3)"}, "after": {"eV_against_the_top_on_the_structures_mesh": -0.43, "parting_Ru1–O4_Å": 3.47, "bonded": "Ru to 3 Ru; C to 1 Ru (×3); O to 2 Ru (×2); C to 2 Ru"}}, "at_the_top": {"bonds_to_the_slab_Å": {"Ru1–Ru(s)": [2.44, 2.44, 2.98, 3.08], "O4–Ru(s)": [2.13], "C5–Ru(s)": [2.16], "C6–Ru(s)": [2.32], "C8–Ru(s)": [2.21], "O9–Ru(s)": [2.09]}, "own_bonds_Å": {"Ru1–C2": 1.84, "C2–O3": 1.17, "O4–C5": 1.41, "C5–C6": 1.47, "C6–C8": 1.44, "C8–O9": 1.35, "C8–C10": 1.53, "C10–F11": 1.35, "C10–F12": 1.39, "C10–F13": 1.35, "C5–C14": 1.53, "C14–F15": 1.36, "C14–F16": 1.36, "C14–F17": 1.35}, "bader_charge_e": -1.38, "bader_charges_e": {"Ru1": 0.36, "C2": 0.82, "O3": -1.1, "O4": -0.99, "C5": 0.4, "C6": -0.12, "C8": 0.53, "O9": -1.01, "C10": 1.7, "F11": -0.64, "F12": -0.63, "F13": -0.61, "C14": 1.73, "F15": -0.64, "F16": -0.61, "F17": -0.64}, "work_function_eV": {"clean": 5.29, "with_it": 5.47}, "d_band_centre_of_the_bonded_atoms_when_clean_eV": -1.46, "largest_move_of_a_slab_atom_Å": 0.11, "wavenumbers_cm-1": "19 37 41 54 57 59 75 80 87 100 104 151 167 188 208 230 239 291 304 331 363 367 379 414 437 465 487 509 509 542 557 605 628 676 722 748 776 870 942 959 1018 1054 1085 1100 1145 1170 1203 1256 1392 1895 3067", "structure_Å": "Ru1 0.00 0.00 1.96; C2 -1.40 -0.88 2.75; O3 -2.26 -1.42 3.34; O4 1.55 2.13 1.80; C5 2.80 2.75 2.02; C6 4.01 1.92 2.15; H7 4.83 2.44 2.63; C8 4.16 0.48 2.12; O9 3.16 -0.42 1.99; C10 5.28 -0.06 3.00; F11 6.34 0.77 3.13; F12 5.78 -1.26 2.51; F13 4.83 -0.34 4.24; C14 2.67 3.79 3.13; F15 1.67 4.68 2.90; F16 2.38 3.19 4.32; F17 3.81 4.49 3.31; Ru(s) 0.65 -1.33 0.03; Ru(s) -0.83 1.19 0.00; Ru(s) 1.89 1.14 -0.05; Ru(s) -2.08 -1.22 0.05; Ru(s) 3.29 3.45 0.04; Ru(s) 4.69 1.12 0.08; Ru(s) 3.30 -1.21 0.06"}}, "notes": ["Whatever has over nine atoms other than H is in a wider cell than the rest. Each energy is taken against its own cell's clean slab."], "doubts": ["Some of these results are doubtful; see the notes after them."], "notes_on_the_results": {"doubts": ["On a rigid slab the saddle has no imaginary mode, so its lowest one is left out of the rates."]}, "run_times": ["a search for a fragment's poses with the learned potential PET-MAD (117 atoms): 1,450 s on 16 vCPUs (Intel Xeon).", "a search for a step's saddles with the learned potential PET-MAD (117 atoms): 2,518 s on 16 vCPUs (AMD EPYC).", "rev-vdW-DF2 search for a saddle and its ends in our DFT code, with the learned potential PET-MAD choosing the steps, 2 runs (117 atoms): 4,404 to 7,847 s each on 16 vCPUs (AMD EPYC, Intel Xeon).", "rev-vdW-DF2 relaxation of a slab in our DFT code (100 atoms): 82 s on 16 vCPUs (AMD EPYC).", "rev-vdW-DF2 single point on a slab in our DFT code, with a search for lower electronic states, 2 runs (100 atoms): 47 to 779 s each on 16 vCPUs (AMD EPYC).", "r²SCAN+rVV10 single point on a slab in our DFT code, with a search for lower electronic states, 2 runs (100 to 117 atoms): 266 to 489 s each on 16 vCPUs (AMD EPYC).", "optB88-vdW single point on a slab in our DFT code, with a search for lower electronic states, 2 runs (100 to 117 atoms): 78 to 173 s each on 16 vCPUs (AMD EPYC).", "RPBE single point on a slab in our DFT code, with a search for lower electronic states, 2 runs (100 to 117 atoms): 54 to 128 s each on 16 vCPUs (AMD EPYC).", "searches for saddles and their ends with a learned potential, and not DFT (117 atoms): 30 s on one shared H100.", "a run of our DFT code that needed more memory (117 atoms): 1,342 s on 16 vCPUs (Intel Xeon).", "rev-vdW-DF2 single point on a slab in our DFT code, with a search for lower electronic states (117 atoms): 409 s on 32 vCPUs (AMD EPYC).", "rev-vdW-DF2 force constants of an adsorbate by finite differences in our DFT code, 3 runs (117 atoms): 1,410 to 4,695 s each on 16 vCPUs (AMD EPYC, Intel Xeon)."]}